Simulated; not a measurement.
{"formula": "MnRh", "space_group": "Pm-3m", "property": "Bader charges", "method": {"name": "r²SCAN, with Bader's analysis of the density", "program": "our DFT code", "known_error": "In our tests on over 100 crystals, our DFT code's and VASP's mean charges of an element differed by 0.01 e in the median, and by about 0.3 e at most, in perchlorates, where our DFT code's match a calculation with all the electrons."}, "notes": ["Sites are numbered by element in the order of the structure's list, and are given only where an element's atoms differ by 0.05 e or more.", "A range is over the atoms of one site, which the magnetic order or its distortion makes unlike.", "A Bader charge is not an oxidation state: in a salt it's usually smaller, and in an alloy it also counts how the atoms share the space.", "Our own script averages the atoms' charges, and gives any maximum of the density on a bond between two like atoms of a non-metal or metalloid to those atoms.", "Electrons between the atoms, as in an electride, count as an atom's unless the density has a maximum there.", "The remaining notes are on the crystal's structure and ground state.", "r²SCAN can give a metal moments that are too large, or that the real one lacks, and can choose the wrong order.", "r²SCAN's large moments on Mn made several metals' volumes over 5% too large in our tests."], "caution": "The crystal's structure or ground state is in some doubt; see the notes after the results.", "values": {"mean_charges_e": {"Mn": 0.82, "Rh": -0.82}, "charges_of_unlike_sites_e": {"Rh": {"from": -0.85, "to": -0.79}}, "mean_basin_volumes_Å3": {"Mn": 10.4, "Rh": 17.5}}, "structure": {"cell": {"a": 3.034}, "sites": [["Mn", "1a", 0, 0, 0], ["Rh", "1b", 0.5, 0.5, 0.5]], "relaxed_in": "r²SCAN", "starting_structure": "a measured one from the Crystallography Open Database"}, "ground_state": {"method": "r²SCAN", "program": "our DFT code", "energy_above_hull_meV_per_atom": 0, "magnetic_order": "antiferromagnetic", "kind_of_order_is_decided_in_this_method": false}, "notes_on_the_results": {"notes": ["The remaining notes are on the crystal's structure and ground state.", "The crystal's relaxation began in space group P4/mmm with 2 atoms in the primitive cell, and ended within 0.03 Å of the higher symmetry of space group Pm-3m.", "The magnetic order is undecided, since the lowest states are too close to rank with confidence."]}, "run_times": {"this_property": ["Our DFT code, r²SCAN single point with Bader charges (8 atoms, 2,048 k-points, spin-polarised): 34 s on 16 vCPUs (AMD EPYC)."]}}